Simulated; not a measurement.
{"formula": "LaRh2Zn9", "space_group": "I4_1/amd", "property": "optical response and colour of a metal", "method": {"name": "r²SCAN", "program": "dft", "known_error": "In our tests on 21 metals, its reflectance near 633 nm missed the measured one by 4 percentage points in the median, but by 19 to 28 in copper, TiN and AuAl₂, and in an earlier test by 38 in VN."}, "notes": ["The spectrum is that of independent particles, without local fields or spin–orbit coupling. The free electrons' damping isn't calculated, but taken as 0.1 eV. The transitions between bands are smeared by 0.1 eV, and their lifetimes, which would smooth peaks and dips, are left out.", "A reflectance is a flat surface's at normal incidence, and the colour is that of its mirror reflection in daylight. They and ε are means over polarisations. The film is free-standing and has that mean ε, and the sunlight is AM1.5G. The sphere is far smaller than the wavelength, and a value for a range is a mean over photon energy.", "r²SCAN misplaces the f levels of La, so the transitions from or to them are unreliable.", "The lowest plasmon is taken as the first energy at which ε₁ rises through zero with an ε₂ under 2, or under 5 if that zero is sharp. The strongest peak of energy loss can lie far higher. Over 8 eV ε₁ often grazes zero, so the plasmon can be many eV wide, and another zero could have counted. Its energy hasn't been tested against measurement."], "structure": {"origin_choice": 2, "cell": {"a": 10.478, "c": 6.911}, "sites": [["La", "4a", 0, 0.75, 0.125], ["Rh", "8d", 0, 0, 0.5], ["Zn", "4b", 0, 0.25, 0.375], ["Zn", "32i", 0.1228, 0.0427, 0.1854]], "relaxed_in": "r²SCAN", "starting_structure": "a calculated one from the Alexandria database"}, "values": {"unscreened_plasma_energy_of_free_electrons_eV": 3.39, "least_unscreened_plasma_energy_over_polarisations_eV": 3.27, "polarisation_of_plasmon_and_onset": "none, as they are those of the mean ε", "lowest_plasmon_eV": 13.01, "interband_onset_eV": null, "reflectance_percent": {"450 nm": 56, "550 nm": 59, "633 nm": 61, "650 nm": 62}, "permittivity_at_633_nm": {"ε1": -6.9, "ε2": 19}, "interband_ε2": {"0.5 eV": 110, "0.75 eV": 67, "1 eV": 45, "1.25 eV": 31, "1.5 eV": 26, "2 eV": 19, "3 eV": 12, "5 eV": 5.8}, "plasmonic_quality_−ε1/ε2_at_633_nm": 0.36, "colour_CIELAB": {"L*": 82, "a*": -1, "b*": 3, "C*": 3}, "sunlight_absorbed_by_an_opaque_piece_percent": 34, "daylight_through_a_10_nm_film_percent": 23, "width_of_hyperbolic_range_eV": 0.0, "absorption_of_a_small_sphere_in_water_um2_per_um3": {"400 to 700 nm": 18, "700 to 1350 nm": 4.2}, "mean_interband_ε2_from_800_to_2500_nm": 51}, "ground_state": {"method": "r²SCAN", "program": "dft", "energy_above_hull_meV_per_atom": 10, "magnetic_order": "none"}, "notes_on_the_results": {"notes": ["The free electrons' plasma energy is 3.39 eV (3.5 across c and 3.3 along c). With the transitions between bands, the lowest plasmon lies at 13.01 eV, where the mean ε₁ rises through zero and ε₂, with the free electrons' part, is 1.1.", "The mean ε₂ of the transitions between bands is already over 1 at 0.3 eV, the lowest energy that is looked at, so no onset is given. A clear window, in which it stays under 1 just above the plasmon, is looked for only where the plasmon lies under 5 eV.", "At 633 nm, depending on the polarisation, it reflects 60% across c and 63% along c, a contrast of 3 points.", "The absorption of a small sphere of it in water has no strong, clear peak between 0.5 and 5 eV, but rises to 90 μm² per μm³ by 5 eV. The sphere's plasmon needs ε₁ near −3.5 and a small ε₂."]}, "run_times": {"this_property": ["r²SCAN single point with independent-particle optics (24 atoms, 180 k-points, 90-point k-mesh for the optics, 313 bands, k·p interpolation between the k-points): 49 s on 16 vCPUs (AMD EPYC)."]}}